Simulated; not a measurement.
{"formula": "CuSO4", "space_group": "Pnma", "property": "the electronic and static permittivities, Born charges and optical vibrations at Γ", "method": {"name": "the dielectric response, starting from the crystal as relaxed in HSEsol", "program": "our DFT code", "run_in": "HSEsol", "as_run": ["Our DFT code calculated the response to a field and the vibrations at Γ by perturbation theory in HSEsol, for the relaxed crystal, in its magnetic order. The force constants come from a coarser k-mesh than usual, on which soft polar vibrations come out too soft."], "by_quantity": ["birefringence: HSEsol, of the electrons alone, at long wavelengths; in size", "refractive index: HSEsol, of the electrons alone, at long wavelengths"], "in_general": "Perturbation theory gives the electronic permittivity and, except in most magnets, the Born charges. Where it can't take the ground state's functional, another stands in. Harmonic vibrations give the ions' part. Against measurements, r²SCAN's electronic permittivity was typically 5% off (HSE06's 2%), at worst 31% high or 66% low, and the top frequency 3%. Across 120 crystals, r²SCAN's static permittivity was typically 4% off below 20, and 21% above. Our DFT code gives the electrons' response and force constants. A repeat uses VASP. Our own scripts take slopes where runs give only forces or Berry phases, impose symmetry and sum rules, find the modes, and apply Gonze and Lee's formulas."}, "caution": "Some of these results are doubtful; see the notes after them.", "structure": {"cell": {"a": 8.32, "b": 6.634, "c": 4.845}, "sites": [["Cu", "4a", 0, 0, 0], ["S", "4c", 0.184, 0.25, 0.4464], ["O", "4c", 0.1284, 0.25, 0.7287], ["O", "4c", 0.3659, 0.25, 0.4373], ["O", "8d", 0.134, 0.0665, 0.3037]], "relaxed_in": "HSEsol", "starting_structure": "a measured one from the Crystallography Open Database"}, "values": {"electronic_permittivity": 3.03, "static_permittivity": 7.3, "refractive_index": 1.74, "birefringence": 0.021, "lowest_optical_vibration_at_Γ_in_cm⁻¹": 69, "highest_vibration_at_Γ_without_the_longitudinal_shift_in_cm⁻¹": 1239, "highest_vibration_at_Γ_with_the_longitudinal_shift_in_cm⁻¹": 1339}, "notes_on_the_results": {"notes": ["Our DFT code calculated the response to a field and the vibrations at Γ by perturbation theory in HSEsol, for the relaxed crystal, in its magnetic order. The force constants come from a coarser k-mesh than usual, on which soft polar vibrations come out too soft.", "Electronic permittivity ε∞, with the ions held: 3.05 along a, 3.05 along b and 2.98 along c, with a mean of 3.03. Well below the gap and above the vibrations, the mean gives a refractive index of 1.740, and the birefringence is 0.021.", "Born charges in e, as means over directions: Cu +2.34 (principal values +2.01, +2.41 and +2.60), S +4.12 (principal values +3.82, +4.04 and +4.49), O1 −1.58 (principal values −2.60, −1.18 and −0.95), O2 −1.73 (principal values −2.91, −1.42 and −0.86), O3 −1.58 (principal values −2.85, −0.99 and −0.90).", "Static permittivity, with the ions free and the cell held: 7.57 along a, 7.59 along b and 6.61 along c, with a mean of 7.26. Of the 4.23 that the ions add to the mean, 0.61 comes from the vibration at 73 cm⁻¹ (kinetic energy 89% Cu), 0.61 from that at 143 cm⁻¹ (57% Cu and 36% O) and 0.45 from that at 161 cm⁻¹ (79% Cu and 19% O). The polar vibrations' mean frequency, weighted by what each adds and taken over inverse squares, is 140 cm⁻¹.", "Optical vibrations at Γ, without the longitudinal shift, run from 69 to 1239 cm⁻¹, and number 69. The lowest one's kinetic energy is 94% Cu, and the highest one's 55% O and 45% S. With the field that a long polar wave brings, the highest frequency in any direction is 1339 cm⁻¹."]}, "run_times": {"this_calculation": ["Our DFT code, HSEsol DFPT Γ-point phonons with their ground state (24 atoms, 18 k-points, spin-polarised): 1.8 h on 32 vCPUs (Intel Xeon).", "Our DFT code, HSEsol single point (24 atoms, 36 k-points, spin-polarised): 4.0 min on 16 vCPUs (AMD EPYC).", "Our DFT code, HSEsol DFPT permittivity and Born charges with their ground state (24 atoms, 36 k-points, spin-polarised): 20 min on 32 vCPUs (Intel Xeon).", "Together these used 68 vCPU-hours."]}}